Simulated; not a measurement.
{"formula": "Rb2PdSe2", "space_group": "Immm", "property": "electric field gradients and quadrupole couplings", "method": {"name": "r²SCAN+rVV10", "program": "dft", "known_error": "In our tests on 74 crystals, 83 quadrupole couplings of various elements lay typically 10% from the measured ones, and within 25% four times in five, though small ones can be far off."}, "notes": ["The gradients are for atoms at rest. Vzz is the tensor's principal value of largest size. A coupling is the size of eQVzz/h, for the isotope's tabulated quadrupole moment Q (Stone, IAEA, INDC(NDS)-0833, 2021).", "The remaining notes are on the crystal's structure and ground state.", "The gap in r²SCAN+rVV10 is typically 20 to 30% too narrow, by our tests."], "caution": "The crystal's structure or ground state is in some doubt; see the notes after the results.", "values": {"sites": {"Rb": {"Vzz_1e21_V_per_m2": 4.37, "asymmetry": 0.45, "Vzz_axis": "along a (towards a neighbouring Rb)", "isotope": "87Rb", "quadrupole_coupling_size_MHz": 14.1, "highest_NQR_line_MHz": 7.29}, "Pd": {"Vzz_1e21_V_per_m2": null}, "Se": {"Vzz_1e21_V_per_m2": -21.4, "asymmetry": 0.19}}}, "structure": {"cell": {"a": 3.786, "b": 7.589, "c": 10.032}, "sites": [["Rb", "4i", 0, 0, 0.3054], ["Pd", "2b", 0, 0.5, 0.5], ["Se", "4g", 0, 0.2147, 0]], "relaxed_in": "r²SCAN+rVV10", "starting_structure": "a calculated one from the Materials Project"}, "ground_state": {"method": "r²SCAN+rVV10", "program": "dft", "energy_above_hull_meV_per_atom": 0, "magnetic_order": "none"}, "notes_on_the_results": {"notes": ["In 10²¹ V/m², Vzz comes out as −4.33 (asymmetry 0.51) at Pd. That isn't given as a value, since it's what is left of large parts that cancel, on which our codes have disagreed.", "The remaining notes are on the crystal's structure and ground state.", "Learned potentials relaxed some other structures of this formula and put them higher, and DFT didn't calculate them, so one may still be lower."]}, "run_times": {"this_property": ["r²SCAN+rVV10 single point with electric field gradients (5 atoms, 288 k-points): 11 s on 4 vCPUs (AMD EPYC)."]}}